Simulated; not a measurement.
{"formula": "NaGaGe", "space_group": "P6_3/mmc", "property": "refractive index and optical absorption", "method": {"name": "r²SCAN by independent particles, moved to HSE06's gap, without excitons, local fields, phonons or spin–orbit coupling", "program": "dft", "known_error": "In our tests on 54 crystals with direct gaps over 1.2 eV, it missed the refractive index measured below the gap by 3% on average, while Abbe numbers were about a quarter too high, and absorption near the edge was often only half the measured."}, "notes": ["Coordinates of k are in the reciprocal axes of the conventional cell."], "caution": "Some of these results are doubtful; see the notes after them.", "values": {"refractive_index_at_long_wavelengths": 4.48, "electronic_permittivity": 20.4, "refractive_index_at_589_nm": 3.1, "refractive_index_at_589_nm_by_polarisation": {"across c": 3.91, "along c": 1.48}, "birefringence_at_long_wavelengths": 1.129, "birefringence_at_589_nm": 2.43, "abbe_number": null, "onset_of_direct_absorption_at_1_per_μm_eV": 0.99, "onset_above_band_gap_eV": 0.28, "onset_of_direct_absorption_at_10_per_μm_eV": 1.0, "direct_absorption_at_589_nm_per_μm": 44, "efficiency_of_an_ideal_solar_cell_0.5_μm_thick_by_direct_absorption_percent": 19.3}, "structure": {"cell": {"a": 4.163, "c": 9.358}, "sites": [["Na", "2a", 0, 0, 0], ["Ga", "2c", "1/3", "2/3", 0.25], ["Ge", "2d", "1/3", "2/3", 0.75]], "relaxed_in": "r²SCAN", "starting_structure": "a calculated one from the Alexandria database"}, "ground_state": {"method": "r²SCAN", "program": "dft", "energy_above_hull_meV_per_atom": 6, "magnetic_order": "none"}, "notes_on_the_results": {"notes": ["Every transition is moved up by 0.18 eV, which makes the least direct gap 0.99 eV, as in HSE06. The band gap in HSE06 is 0.71 eV, and without phonons nothing is absorbed between the two.", "The transition across r²SCAN's least direct gap, at a point near k = (0.5, 0, 0.17), is weak: its Kane energy 2|p|²/m is 0.56 eV, as a mean over polarisations (0.00 across c and 1.7 along c). The first transition at that point whose mean Kane energy is 1 eV or more lies 1.24 eV higher. But absorption is strong just above that gap, so the transition across the least direct gap doesn't describe the edge.", "Up to 8 eV, the mean ε₂, smoothed by 0.1 eV, has peaks of 37 at 1.1 eV, 14 at 2.1 eV, 27 at 3.5 eV and 4.3 at 7.1 eV.", "Light of 589 nm lies above the direct gap, so the index there is the real part of a complex one, which we haven't tested and which can change fast with the wavelength. The mean index doesn't rise from 656 nm to 486, where it is 3.18 and 2.67, so it has no Abbe number.", "The mean indices, the absorption, its onsets and the efficiency are from n and k averaged over the three principal polarisations, whose permittivities are the eigenvalues of the complex tensor. The electronic permittivity is the mean of those eigenvalues in the static limit, and so needn't be the mean index squared. At 589 nm the three polarisations have indices of 1.48, 3.91 and 3.91, and coefficients 4πk/λ of 13, 59 and 59 per μm. Where the polarisations differ much, a real film or powder can be far from their mean, depending on its grains' size and orientation.", "Sunlight (AM1.5G) offers 60.1 mA/cm² above the band gap of 0.71 eV, of which a film 500 nm thick on a mirror, with no reflection at its front, absorbs 48.9 by direct transitions. With only the radiative loss of a perfect absorber with that gap, a film's efficiency would be 19.3%.", "Spin–orbit coupling, which is left out, narrows the band gap by 0.09 eV, and may move the onsets by as much.", "The onsets share the error of HSE06's gap. In our tests on 27 semiconductors to which it gave under 1 eV, HSE06 missed the measured gap by 0.2 eV on average.", "The remaining notes are on the crystal's structure and ground state.", "The crystal lies 6 meV per atom above another structure of this formula, one from Alexandria in space group Pnma.", "At its size, the gap in r²SCAN is typically 20 to 40% too narrow, by our tests, and can be under half the real one."]}, "run_times": {"this_property": ["HSE06 single point with band energies (6 atoms, 147 k-points, bands at 8 k-points): 33 s on 16 vCPUs (Intel Xeon).", "r²SCAN single point with independent-particle optics (6 atoms, 324 k-points, 63 bands, k·p interpolation between the k-points): 75 s on 4 vCPUs (Intel Xeon).", "r²SCAN single point with independent-particle optics (6 atoms, 324 k-points, 1 k-point for the optics, 10 empty bands): 11 s on 4 vCPUs (Intel Xeon).", "Together these used 15 vCPU-minutes."]}}